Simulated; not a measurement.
{"formula": "Cs2NaVSe4", "space_group": "P2_1/m", "property": "refractive index and optical absorption", "method": {"name": "r²SCAN+rVV10 by independent particles, moved to HSE06's gap, without excitons, local fields, phonons or spin–orbit coupling", "program": "dft", "known_error": "In our tests on 54 crystals with direct gaps over 1.2 eV, it missed the refractive index measured below the gap by 3% on average, while Abbe numbers were about a quarter too high, and absorption near the edge was often only half the measured."}, "notes": ["The onsets share the error of HSE06's gap. We have no test on such crystals, and in our tests on other compounds of early transition metals HSE06 was usually wider than the measured gap, mostly an edge of absorption, by 0.4 to 1.0 eV.", "Coordinates of k are in the reciprocal axes of the conventional cell.", "The remaining notes are on the crystal's structure and ground state.", "The gap in r²SCAN+rVV10 is typically 20 to 30% too narrow, by our tests."], "values": {"refractive_index_at_long_wavelengths": 2.28, "electronic_permittivity": 5.19, "refractive_index_at_589_nm": 2.79, "refractive_index_at_589_nm_by_polarisation": {"at 28° from a": 2.65, "at 27° from c": 2.74, "along b": 2.98}, "birefringence_at_long_wavelengths": 0.041, "birefringence_at_589_nm": 0.324, "abbe_number": null, "onset_of_direct_absorption_at_1_per_μm_eV": 2.16, "onset_above_band_gap_eV": 0.05, "onset_of_direct_absorption_at_10_per_μm_eV": 2.38, "direct_absorption_at_589_nm_per_μm": 0, "efficiency_of_an_ideal_solar_cell_0.5_μm_thick_by_direct_absorption_percent": 18.6}, "structure": {"cell": {"a": 7.244, "b": 7.375, "c": 10.017, "beta": 89.72}, "sites": [["Cs", "2e", 0.1039, 0.25, 0.166], ["Cs", "2e", 0.6959, 0.25, 0.5131], ["Na", "2e", 0.5906, 0.25, 0.9665], ["V", "2e", 0.2193, 0.25, 0.7392], ["Se", "2e", 0.1951, 0.25, 0.515], ["Se", "2e", 0.9313, 0.25, 0.8287], ["Se", "4f", 0.3776, -0.0023, 0.8046]], "relaxed_in": "r²SCAN+rVV10", "starting_structure": "a guess, made by putting other elements into another crystal's structure, and relaxing or resizing it with learned potentials"}, "ground_state": {"method": "r²SCAN+rVV10", "program": "dft", "energy_above_hull_meV_per_atom": 0, "magnetic_order": "none"}, "notes_on_the_results": {"notes": ["Every transition is moved up by 0.64 eV, which makes the least direct gap 2.16 eV, as in HSE06. The band gap in HSE06 is 2.11 eV, and without phonons nothing is absorbed between the two.", "The transition across r²SCAN+rVV10's least direct gap, at a point near k = (0.37, 0, −0.35), is weak: its Kane energy 2|p|²/m is 0.32 eV, as a mean over polarisations. The first transition at that point whose mean Kane energy is 1 eV or more lies 2.96 eV higher.", "Some polarisation reaches 1 per μm at 2.16 eV, and at 2.36 eV all of them do, a spread of 0.19 eV. The first polarisation lies along b and the last at 33° from a, 90° apart.", "Up to 9 eV, the mean ε₂, smoothed by 0.1 eV, has 6 peaks, of which the lowest in energy and the most prominent are 5.6 at 2.6 eV, 5.2 at 3.5 eV, 4.3 at 4.8 eV and 3.6 at 6.0 eV.", "The mean index rises by 0.1933 from 656 to 486 nm, for an Abbe number of 9.3, which doesn't count, since the crystal absorbs at or near those wavelengths.", "Sunlight (AM1.5G) offers 12.2 mA/cm² above the band gap of 2.11 eV, of which a film 500 nm thick on a mirror, with no reflection at its front, absorbs 11.2 by direct transitions. With only the radiative loss of a perfect absorber with that gap, a film's efficiency would be 18.6%."]}, "run_times": {"this_property": ["HSE06 single point with band energies (16 atoms, 36 k-points, bands at 9 k-points): 46 s on 32 vCPUs (Intel Xeon).", "r²SCAN+rVV10 single point with independent-particle optics (16 atoms, 36 k-points, 18-point k-mesh for the optics, 206 bands, k·p interpolation between the k-points): 2.0 min on 4 vCPUs (Intel Xeon).", "r²SCAN+rVV10 single point with independent-particle optics (16 atoms, 36 k-points, 1 k-point for the optics, 42 empty bands): 87 s on 4 vCPUs (Intel Xeon).", "Together these used 38 vCPU-minutes."]}}